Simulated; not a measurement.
{"material": "amorphous Sn₀.₆Zr₀.₄O₂ on 4H-SiC", "family": "amorphous insulators on GaN and silicon carbide", "design": {"channel": "4H-SiC", "host": "Sn", "guest": "Zr", "share": 0.4, "nitrogen": 0}, "what": "one periodic stack of amorphous Sn₀.₆Zr₀.₄O₂ and 4H-SiC(0001), with two interfaces", "formula": "Sn20Zr13C120H24O78Si120", "method": "Quenched from the melt with the learned potential PET-MAD, and partly relaxed in r²SCAN with the channel's inner planes held. The barriers use this stack's line-up, HSE06 edges for the channel, and dielectric-dependent PBE0 edges for the vibrating glass. The channel is two mirrored halves, whose backs are capped with hydrogen and face each other across a gap.", "check_against_measurements": {"summary": "Barriers for holes were compared with 18 photoemission values from three groups, mostly of simple oxides on GaN. A change of insulator within one group's values was 0.63 eV off, against 1.03 eV for predicting no change, but among the metal oxides alone it was hardly better than predicting no change. Barriers for electrons failed the same check (1.6 eV off, no better than no change), and oxynitrides, the interface's own dipole and the other properties are unchecked.", "properties": {"barrier for holes": {"bar": "missed, with an error in a change of 0.63 eV, where 0.5 was allowed and predicting no change gives 1.03", "least_change_taken_as_resolved": "0.65 eV"}}, "failed": {"barrier for electrons": "an error in a change of 1.63 eV, against a bar of 0.50 and 1.60 for predicting no change"}}, "known_limit": "Against 12 measured cases on GaN and SiC, ten of this method's conduction edges were within about 0.8 eV, as often high as low. MgO's was about 3 eV too low, and that of an oxide of Al and Ti 1.5 eV too high. So a change in the barrier for electrons between insulators was no better than predicting none.", "caveats": ["By our own rule, a cell is partly crystallised if its cations' strongest Bragg peak is over half a perfect crystal's. Glassy ones have 0.15 to 0.4 of it, and some lie between.", "The hybrid's gaps of these glasses can miss those of real films by about 2 eV either way. Silica's is 9.9 eV against a measured 8.9 (Afanas'ev and Stesmans, 2000), and MgO's barriers on GaN are 2.3 eV for holes and 0.1 for electrons, against a measured 1.2 and 2.8 (Supardan and colleagues, 2019)."], "quench_ps": 14.1, "partly_crystallised": false, "strongest_bragg_peak_of_the_cations": 0.342, "barriers_ev": {"electrons": -0.782, "holes": 1.919}, "r2scan_gap_at_one_k_point_ev": 1.352, "largest_force_left_ev_angstrom": 0.05, "structure_from_learned_potential": {"lattice_angstrom": [[9.228, 5.328, 0.0], [-9.228, 5.328, 0.0], [0.0, 0.0, 44.515]], "sites_fractional": [["Si", 0.9988, 0.5014, 0.6173], ["Si", 0.1676, 0.8306, 0.615], ["Si", 0.9999, 0.0029, 0.6078], ["Si", 0.1661, 0.34, 0.6149], ["Si", 0.3321, 0.6655, 0.6154], ["Si", 0.3251, 0.1602, 0.6173], ["Si", 0.4972, 0.5, 0.6185], ["Si", 0.6653, 0.8338, 0.6163], ["Si", 0.4981, 0.0004, 0.6158], ["Si", 0.6625, 0.3327, 0.6172], ["Si", 0.8307, 0.6672, 0.6176], ["Si", 0.8311, 0.175, 0.6189], ["C", 0.1647, 0.6643, 0.6009], ["C", 0.3309, 0.9987, 0.6013], ["C", 0.1656, 0.1708, 0.601], ["C", 0.335, 0.502, 0.6012], ["C", 0.4996, 0.8335, 0.6017], ["C", 0.4941, 0.331, 0.6035], ["C", 0.6654, 0.6666, 0.6027], ["C", 0.8322, 0.0046, 0.6028], ["C", 0.6647, 0.1673, 0.602], ["C", 0.8321, 0.5016, 0.6028], ["C", 0.9998, 0.834, 0.602], ["C", 0.9972, 0.3354, 0.602], ["Si", 0.1663, 0.6656, 0.5591], ["Si", 0.3336, 0.0, 0.5592], ["Si", 0.1674, 0.1681, 0.5583], ["Si", 0.3342, 0.5009, 0.5592], ["Si", 0.4995, 0.8329, 0.5594], ["Si", 0.499, 0.3329, 0.5603], ["Si", 0.6656, 0.6656, 0.5599], ["Si", 0.8325, 0.0014, 0.5589], ["Si", 0.6665, 0.1672, 0.5598], ["Si", 0.8329, 0.5, 0.56], ["Si", 0.9999, 0.8326, 0.5586], ["Si", 0.999, 0.3343, 0.5596], ["C", 0.1667, 0.5, 0.545], ["C", 0.3333, 0.8333, 0.545], ["C", 0.1667, 1.0, 0.545], ["C", 0.3333, 0.3333, 0.545], ["C", 0.5, 0.6667, 0.545], ["C", 0.5, 0.1667, 0.545], ["C", 0.6667, 0.5, 0.545], ["C", 0.8333, 0.8333, 0.545], ["C", 0.6667, 1.0, 0.545], ["C", 0.8333, 0.3333, 0.545], ["C", 0.0, 0.6667, 0.545], ["C", 0.0, 0.1667, 0.545], ["Si", 0.1667, 0.5, 0.5025], ["Si", 0.3333, 0.8333, 0.5025], ["Si", 0.1667, 1.0, 0.5025], ["Si", 0.3333, 0.3333, 0.5025], ["Si", 0.5, 0.6667, 0.5025], ["Si", 0.5, 0.1667, 0.5025], ["Si", 0.6667, 0.5, 0.5025], ["Si", 0.8333, 0.8333, 0.5025], ["Si", 0.6667, 1.0, 0.5025], ["Si", 0.8333, 0.3333, 0.5025], ["Si", 0.0, 0.6667, 0.5025], ["Si", 0.0, 0.1667, 0.5025], ["C", 0.1667, 0.6667, 0.4883], ["C", 0.3333, 0.0, 0.4883], ["C", 0.1667, 0.1667, 0.4883], ["C", 0.3333, 0.5, 0.4883], ["C", 0.5, 0.8333, 0.4883], ["C", 0.5, 0.3333, 0.4883], ["C", 0.6667, 0.6667, 0.4883], ["C", 0.8333, 0.0, 0.4883], ["C", 0.6667, 0.1667, 0.4883], ["C", 0.8333, 0.5, 0.4883], ["C", 0.0, 0.8333, 0.4883], ["C", 0.0, 0.3333, 0.4883], ["Si", 0.1667, 0.6667, 0.4459], ["Si", 0.3333, 0.0, 0.4459], ["Si", 0.1667, 0.1667, 0.4459], ["Si", 0.3333, 0.5, 0.4459], ["Si", 0.5, 0.8333, 0.4459], ["Si", 0.5, 0.3333, 0.4459], ["Si", 0.6667, 0.6667, 0.4459], ["Si", 0.8333, 0.0, 0.4459], ["Si", 0.6667, 0.1667, 0.4459], ["Si", 0.8333, 0.5, 0.4459], ["Si", 0.0, 0.8333, 0.4459], ["Si", 0.0, 0.3333, 0.4459], ["C", 1.0, 0.5, 0.4319], ["C", 0.1667, 0.8333, 0.4319], ["C", 0.0, 0.0, 0.4319], ["C", 0.1667, 0.3333, 0.4319], ["C", 0.3333, 0.6667, 0.4319], ["C", 0.3333, 0.1667, 0.4319], ["C", 0.5, 0.5, 0.4319], ["C", 0.6667, 0.8333, 0.4319], ["C", 0.5, 1.0, 0.4319], ["C", 0.6667, 0.3333, 0.4319], ["C", 0.8333, 0.6667, 0.4319], ["C", 0.8333, 0.1667, 0.4319], ["Si", 1.0, 0.5, 0.3894], ["Si", 0.1667, 0.8333, 0.3894], ["Si", 0.0, 0.0, 0.3894], ["Si", 0.1667, 0.3333, 0.3894], ["Si", 0.3333, 0.6667, 0.3894], ["Si", 0.3333, 0.1667, 0.3894], ["Si", 0.5, 0.5, 0.3894], ["Si", 0.6667, 0.8333, 0.3894], ["Si", 0.5, 1.0, 0.3894], ["Si", 0.6667, 0.3333, 0.3894], ["Si", 0.8333, 0.6667, 0.3894], ["Si", 0.8333, 0.1667, 0.3894], ["C", 0.1667, 0.6667, 0.3752], ["C", 0.3333, 0.0, 0.3752], ["C", 0.1667, 0.1667, 0.3752], ["C", 0.3333, 0.5, 0.3752], ["C", 0.5, 0.8333, 0.3752], ["C", 0.5, 0.3333, 0.3752], ["C", 0.6667, 0.6667, 0.3752], ["C", 0.8333, 0.0, 0.3752], ["C", 0.6667, 0.1667, 0.3752], ["C", 0.8333, 0.5, 0.3752], ["C", 0.0, 0.8333, 0.3752], ["C", 0.0, 0.3333, 0.3752], ["H", 0.1667, 0.6667, 0.3512], ["H", 0.3333, 0.0, 0.3512], ["H", 0.1667, 0.1667, 0.3512], ["H", 0.3333, 0.5, 0.3512], ["H", 0.5, 0.8333, 0.3512], ["H", 0.5, 0.3333, 0.3512], ["H", 0.6667, 0.6667, 0.3512], ["H", 0.8333, 0.0, 0.3512], ["H", 0.6667, 0.1667, 0.3512], ["H", 0.8333, 0.5, 0.3512], ["H", 0.0, 0.8333, 0.3512], ["H", 0.0, 0.3333, 0.3512], ["Si", 0.9999, 0.5026, 0.0007], ["Si", 0.1702, 0.8342, 0.9985], ["Si", 0.0028, 0.0032, 0.9997], ["Si", 0.1657, 0.3371, 0.9997], ["Si", 0.3323, 0.6669, 0.0009], ["Si", 0.3325, 0.1696, 0.0002], ["Si", 0.5, 0.5041, 0.0004], ["Si", 0.6656, 0.833, 0.0], ["Si", 0.5002, 0.9992, 0.9988], ["Si", 0.6665, 0.3353, 0.0006], ["Si", 0.8327, 0.6702, 0.0011], ["Si", 0.8322, 0.1671, 0.9989], ["C", 0.1657, 0.6676, 0.0146], ["C", 0.3349, 0.002, 0.0133], ["C", 0.1666, 0.1703, 0.0142], ["C", 0.3328, 0.5009, 0.0146], ["C", 0.4997, 0.835, 0.0143], ["C", 0.5008, 0.3362, 0.0142], ["C", 0.6661, 0.6683, 0.0151], ["C", 0.8339, 0.0017, 0.0134], ["C", 0.6657, 0.167, 0.0132], ["C", 0.8328, 0.5014, 0.0144], ["C", 0.0032, 0.836, 0.0135], ["C", 0.9976, 0.334, 0.0139], ["Si", 0.1664, 0.667, 0.0566], ["Si", 0.3336, 0.0, 0.056], ["Si", 0.1666, 0.1674, 0.0564], ["Si", 0.3332, 0.5, 0.0566], ["Si", 0.4999, 0.8338, 0.0564], ["Si", 0.5002, 0.3339, 0.0565], ["Si", 0.6663, 0.6669, 0.0568], ["Si", 0.8336, 0.0005, 0.056], ["Si", 0.6662, 0.1663, 0.0562], ["Si", 0.8332, 0.5001, 0.0567], ["Si", 0.0011, 0.834, 0.0561], ["Si", 0.9995, 0.3332, 0.0563], ["C", 0.1667, 0.5, 0.0706], ["C", 0.3333, 0.8333, 0.0706], ["C", 0.1667, 1.0, 0.0706], ["C", 0.3333, 0.3333, 0.0706], ["C", 0.5, 0.6667, 0.0706], ["C", 0.5, 0.1667, 0.0706], ["C", 0.6667, 0.5, 0.0706], ["C", 0.8333, 0.8333, 0.0706], ["C", 0.6667, 1.0, 0.0706], ["C", 0.8333, 0.3333, 0.0706], ["C", 0.0, 0.6667, 0.0706], ["C", 0.0, 0.1667, 0.0706], ["Si", 0.1667, 0.5, 0.1131], ["Si", 0.3333, 0.8333, 0.1131], ["Si", 0.1667, 1.0, 0.1131], ["Si", 0.3333, 0.3333, 0.1131], ["Si", 0.5, 0.6667, 0.1131], ["Si", 0.5, 0.1667, 0.1131], ["Si", 0.6667, 0.5, 0.1131], ["Si", 0.8333, 0.8333, 0.1131], ["Si", 0.6667, 1.0, 0.1131], ["Si", 0.8333, 0.3333, 0.1131], ["Si", 0.0, 0.6667, 0.1131], ["Si", 0.0, 0.1667, 0.1131], ["C", 0.1667, 0.6667, 0.1273], ["C", 0.3333, 0.0, 0.1273], ["C", 0.1667, 0.1667, 0.1273], ["C", 0.3333, 0.5, 0.1273], ["C", 0.5, 0.8333, 0.1273], ["C", 0.5, 0.3333, 0.1273], ["C", 0.6667, 0.6667, 0.1273], ["C", 0.8333, 0.0, 0.1273], ["C", 0.6667, 0.1667, 0.1273], ["C", 0.8333, 0.5, 0.1273], ["C", 0.0, 0.8333, 0.1273], ["C", 0.0, 0.3333, 0.1273], ["Si", 0.1667, 0.6667, 0.1697], ["Si", 0.3333, 0.0, 0.1697], ["Si", 0.1667, 0.1667, 0.1697], ["Si", 0.3333, 0.5, 0.1697], ["Si", 0.5, 0.8333, 0.1697], ["Si", 0.5, 0.3333, 0.1697], ["Si", 0.6667, 0.6667, 0.1697], ["Si", 0.8333, 0.0, 0.1697], ["Si", 0.6667, 0.1667, 0.1697], ["Si", 0.8333, 0.5, 0.1697], ["Si", 0.0, 0.8333, 0.1697], ["Si", 0.0, 0.3333, 0.1697], ["C", 1.0, 0.5, 0.1837], ["C", 0.1667, 0.8333, 0.1837], ["C", 0.0, 0.0, 0.1837], ["C", 0.1667, 0.3333, 0.1837], ["C", 0.3333, 0.6667, 0.1837], ["C", 0.3333, 0.1667, 0.1837], ["C", 0.5, 0.5, 0.1837], ["C", 0.6667, 0.8333, 0.1837], ["C", 0.5, 1.0, 0.1837], ["C", 0.6667, 0.3333, 0.1837], ["C", 0.8333, 0.6667, 0.1837], ["C", 0.8333, 0.1667, 0.1837], ["Si", 1.0, 0.5, 0.2262], ["Si", 0.1667, 0.8333, 0.2262], ["Si", 0.0, 0.0, 0.2262], ["Si", 0.1667, 0.3333, 0.2262], ["Si", 0.3333, 0.6667, 0.2262], ["Si", 0.3333, 0.1667, 0.2262], ["Si", 0.5, 0.5, 0.2262], ["Si", 0.6667, 0.8333, 0.2262], ["Si", 0.5, 1.0, 0.2262], ["Si", 0.6667, 0.3333, 0.2262], ["Si", 0.8333, 0.6667, 0.2262], ["Si", 0.8333, 0.1667, 0.2262], ["C", 0.1667, 0.6667, 0.2404], ["C", 0.3333, 0.0, 0.2404], ["C", 0.1667, 0.1667, 0.2404], ["C", 0.3333, 0.5, 0.2404], ["C", 0.5, 0.8333, 0.2404], ["C", 0.5, 0.3333, 0.2404], ["C", 0.6667, 0.6667, 0.2404], ["C", 0.8333, 0.0, 0.2404], ["C", 0.6667, 0.1667, 0.2404], ["C", 0.8333, 0.5, 0.2404], ["C", 0.0, 0.8333, 0.2404], ["C", 0.0, 0.3333, 0.2404], ["H", 0.1667, 0.6667, 0.2645], ["H", 0.3333, 0.0, 0.2645], ["H", 0.1667, 0.1667, 0.2645], ["H", 0.3333, 0.5, 0.2645], ["H", 0.5, 0.8333, 0.2645], ["H", 0.5, 0.3333, 0.2645], ["H", 0.6667, 0.6667, 0.2645], ["H", 0.8333, 0.0, 0.2645], ["H", 0.6667, 0.1667, 0.2645], ["H", 0.8333, 0.5, 0.2645], ["H", 0.0, 0.8333, 0.2645], ["H", 0.0, 0.3333, 0.2645], ["Sn", 0.1466, 0.5271, 0.809], ["O", 0.8465, 0.684, 0.6537], ["O", 0.5794, 0.6559, 0.8785], ["O", 0.1633, 0.8082, 0.6513], ["O", 0.7463, 0.9789, 0.8111], ["Sn", 0.1383, 0.4536, 0.6826], ["Sn", 0.675, 0.1511, 0.9322], ["O", 0.8281, 0.6662, 0.9648], ["O", 0.5052, 0.1713, 0.9177], ["O", 0.5044, 0.8008, 0.8333], ["O", 0.8608, 0.36, 0.9159], ["O", 0.2299, 0.6602, 0.8452], ["Zr", 0.1558, 0.2563, 0.8637], ["O", 0.2034, 0.3725, 0.8189], ["O", 0.9936, 0.9051, 0.6868], ["O", 0.8163, 0.1582, 0.7618], ["Zr", 0.9539, 0.164, 0.8057], ["O", 0.3477, 0.8533, 0.7539], ["O", 0.1195, 0.2223, 0.6988], ["O", 0.3474, 0.2373, 0.8498], ["O", 0.082, 0.0943, 0.8286], ["O", 0.521, 0.5488, 0.8177], ["O", 0.6641, 0.3319, 0.6532], ["O", 0.9925, 0.5039, 0.9634], ["O", 0.2822, 0.541, 0.7738], ["Sn", 0.3547, 0.6788, 0.7388], ["O", 0.0889, 0.2182, 0.7702], ["O", 0.9587, 0.2309, 0.852], ["O", 0.1588, 0.3436, 0.9633], ["O", 0.5514, 0.7901, 0.7645], ["O", 0.8336, 0.5171, 0.7011], ["Sn", 0.1828, 0.8873, 0.7468], ["Zr", 0.3955, 0.6762, 0.8725], ["Sn", 0.4776, 0.4709, 0.6991], ["O", 0.801, 0.9848, 0.7202], ["Sn", 0.3715, 0.4139, 0.7845], ["O", 0.9634, 0.3403, 0.7102], ["Zr", 0.5257, 0.4491, 0.8661], ["O", 0.6977, 0.2081, 0.8279], ["O", 0.0976, 0.6565, 0.7875], ["Sn", 0.5547, 0.0006, 0.821], ["O", 0.4899, 0.9949, 0.6521], ["Sn", 0.9552, 0.714, 0.8011], ["O", 0.9786, 0.7268, 0.736], ["O", 0.3333, 0.1806, 0.964], ["Sn", 0.3572, 0.0967, 0.8836], ["O", 0.6612, 0.8226, 0.9641], ["O", 0.3079, 0.4655, 0.8723], ["Sn", 0.2582, 0.0879, 0.8141], ["Sn", 0.3509, 0.8349, 0.6777], ["Sn", 0.4862, 0.3365, 0.9392], ["O", 0.5069, 0.9927, 0.9609], ["Sn", 0.9815, 0.1763, 0.7317], ["O", 0.4816, 0.7786, 0.9133], ["Zr", 0.7492, 0.2983, 0.7823], ["O", 0.3186, 0.5111, 0.7104], ["O", 0.69, 0.1038, 0.8897], ["O", 0.1361, 0.9129, 0.7901], ["O", 0.5232, 0.497, 0.7508], ["Sn", 0.8038, 0.2935, 0.8668], ["O", 0.2799, 0.1257, 0.6517], ["Zr", 0.7651, 0.2996, 0.6876], ["O", 0.3255, 0.6623, 0.6523], ["Zr", 0.0816, 0.694, 0.8713], ["O", 0.6647, 0.3355, 0.9626], ["Zr", 0.785, 0.8424, 0.6882], ["O", 0.8295, 0.1923, 0.6548], ["O", 0.3258, 0.661, 0.9648], ["O", 0.8207, 0.8831, 0.9109], ["O", 0.188, 0.6008, 0.9096], ["O", 0.3921, 0.2418, 0.7879], ["Zr", 0.0028, 0.7049, 0.6865], ["O", 0.5599, 0.0806, 0.7801], ["O", 0.9788, 0.6982, 0.9087], ["O", 0.1863, 0.8335, 0.9621], ["O", 0.8286, 0.1704, 0.9617], ["O", 0.0143, 0.0062, 0.9636], ["O", 0.3768, 0.0146, 0.8401], ["O", 0.1463, 0.0577, 0.8892], ["O", 0.5002, 0.5113, 0.6547], ["O", 0.6564, 0.3742, 0.8679], ["Zr", 0.6134, 0.9959, 0.7414], ["O", 0.1775, 0.3516, 0.6506], ["Sn", 0.3199, 0.7989, 0.9353], ["O", 0.1798, 0.6511, 0.7027], ["O", 0.4262, 0.2726, 0.7036], ["Zr", 0.8461, 0.545, 0.9328], ["O", 0.653, 0.5222, 0.9173], ["O", 0.5014, 0.5061, 0.9635], ["O", 0.3838, 0.3104, 0.9009], ["O", 0.7943, 0.5111, 0.7884], ["O", 0.6807, 0.8491, 0.6524], ["Sn", 0.2242, 0.1087, 0.6949], ["Sn", 0.0706, 0.4098, 0.9322], ["O", 0.4908, 0.8237, 0.7076], ["O", 0.0021, 0.5033, 0.6549], ["O", 0.951, 0.3582, 0.8], ["Sn", 0.637, 0.7597, 0.8019], ["O", 0.994, 0.769, 0.8434], ["O", 0.0557, 0.2392, 0.9082], ["O", 0.6755, 0.6487, 0.7083], ["O", 0.6268, 0.121, 0.7088], ["O", 0.9585, 0.4924, 0.8593], ["O", 0.7029, 0.349, 0.7427], ["Sn", 0.0106, 0.0389, 0.9214], ["O", 0.2465, 0.9199, 0.7015], ["Zr", 0.752, 0.554, 0.7429], ["Zr", 0.6413, 0.7222, 0.9248], ["O", 0.1694, 0.0593, 0.738], ["O", 0.2908, 0.8821, 0.8958], ["O", 0.8098, 0.7623, 0.7837]]}, "structure_after_r2scan": {"lattice_angstrom": [[9.228, 5.328, 0.0], [-9.228, 5.328, 0.0], [0.0, 0.0, 44.515]], "sites_fractional": [["Si", 0.9997, 0.5002, 0.6167], ["Si", 0.1687, 0.8295, 0.6149], ["Si", 0.0008, 0.0017, 0.6083], ["Si", 0.1663, 0.3375, 0.6146], ["Si", 0.3324, 0.6637, 0.6148], ["Si", 0.3256, 0.1586, 0.6172], ["Si", 0.498, 0.4986, 0.6181], ["Si", 0.6664, 0.8326, 0.6159], ["Si", 0.499, 0.9992, 0.6155], ["Si", 0.6635, 0.3315, 0.6169], ["Si", 0.8317, 0.6665, 0.6173], ["Si", 0.8318, 0.1733, 0.6181], ["C", 0.1655, 0.6635, 0.6007], ["C", 0.3319, 0.9979, 0.6012], ["C", 0.1662, 0.1693, 0.601], ["C", 0.3351, 0.5001, 0.6011], ["C", 0.5002, 0.8322, 0.6017], ["C", 0.4951, 0.33, 0.6035], ["C", 0.6659, 0.6654, 0.6025], ["C", 0.833, 0.0034, 0.6026], ["C", 0.6652, 0.1663, 0.6018], ["C", 0.8326, 0.5007, 0.6028], ["C", 0.0006, 0.8331, 0.602], ["C", 0.9982, 0.3343, 0.6017], ["Si", 0.1665, 0.6655, 0.559], ["Si", 0.3337, 0.9998, 0.5592], ["Si", 0.1672, 0.1677, 0.5583], ["Si", 0.3342, 0.5005, 0.5592], ["Si", 0.4997, 0.8325, 0.5593], ["Si", 0.499, 0.3324, 0.5603], ["Si", 0.6657, 0.6653, 0.5598], ["Si", 0.833, 0.0012, 0.5589], ["Si", 0.6665, 0.167, 0.5596], ["Si", 0.833, 0.4998, 0.5599], ["Si", 0.0001, 0.8327, 0.5586], ["Si", 0.9992, 0.334, 0.5595], ["C", 0.1667, 0.5, 0.545], ["C", 0.3333, 0.8333, 0.545], ["C", 0.1667, 1.0, 0.545], ["C", 0.3333, 0.3333, 0.545], ["C", 0.5, 0.6667, 0.545], ["C", 0.5, 0.1667, 0.545], ["C", 0.6667, 0.5, 0.545], ["C", 0.8333, 0.8333, 0.545], ["C", 0.6667, 1.0, 0.545], ["C", 0.8333, 0.3333, 0.545], ["C", 0.0, 0.6667, 0.545], ["C", 0.0, 0.1667, 0.545], ["Si", 0.1667, 0.5, 0.5025], ["Si", 0.3333, 0.8333, 0.5025], ["Si", 0.1667, 1.0, 0.5025], ["Si", 0.3333, 0.3333, 0.5025], ["Si", 0.5, 0.6667, 0.5025], ["Si", 0.5, 0.1667, 0.5025], ["Si", 0.6667, 0.5, 0.5025], ["Si", 0.8333, 0.8333, 0.5025], ["Si", 0.6667, 1.0, 0.5025], ["Si", 0.8333, 0.3333, 0.5025], ["Si", 0.0, 0.6667, 0.5025], ["Si", 0.0, 0.1667, 0.5025], ["C", 0.1667, 0.6667, 0.4883], ["C", 0.3333, 0.0, 0.4883], ["C", 0.1667, 0.1667, 0.4883], ["C", 0.3333, 0.5, 0.4883], ["C", 0.5, 0.8333, 0.4883], ["C", 0.5, 0.3333, 0.4883], ["C", 0.6667, 0.6667, 0.4883], ["C", 0.8333, 0.0, 0.4883], ["C", 0.6667, 0.1667, 0.4883], ["C", 0.8333, 0.5, 0.4883], ["C", 0.0, 0.8333, 0.4883], ["C", 0.0, 0.3333, 0.4883], ["Si", 0.1667, 0.6667, 0.4459], ["Si", 0.3333, 0.0, 0.4459], ["Si", 0.1667, 0.1667, 0.4459], ["Si", 0.3333, 0.5, 0.4459], ["Si", 0.5, 0.8333, 0.4459], ["Si", 0.5, 0.3333, 0.4459], ["Si", 0.6667, 0.6667, 0.4459], ["Si", 0.8333, 0.0, 0.4459], ["Si", 0.6667, 0.1667, 0.4459], ["Si", 0.8333, 0.5, 0.4459], ["Si", 0.0, 0.8333, 0.4459], ["Si", 0.0, 0.3333, 0.4459], ["C", 1.0, 0.5, 0.4319], ["C", 0.1667, 0.8333, 0.4319], ["C", 0.0, 0.0, 0.4319], ["C", 0.1667, 0.3333, 0.4319], ["C", 0.3333, 0.6667, 0.4319], ["C", 0.3333, 0.1667, 0.4319], ["C", 0.5, 0.5, 0.4319], ["C", 0.6667, 0.8333, 0.4319], ["C", 0.5, 1.0, 0.4319], ["C", 0.6667, 0.3333, 0.4319], ["C", 0.8333, 0.6667, 0.4319], ["C", 0.8333, 0.1667, 0.4319], ["Si", 1.0, 0.5, 0.3894], ["Si", 0.1667, 0.8333, 0.3894], ["Si", 0.0, 0.0, 0.3894], ["Si", 0.1667, 0.3333, 0.3894], ["Si", 0.3333, 0.6667, 0.3894], ["Si", 0.3333, 0.1667, 0.3894], ["Si", 0.5, 0.5, 0.3894], ["Si", 0.6667, 0.8333, 0.3894], ["Si", 0.5, 1.0, 0.3894], ["Si", 0.6667, 0.3333, 0.3894], ["Si", 0.8333, 0.6667, 0.3894], ["Si", 0.8333, 0.1667, 0.3894], ["C", 0.1667, 0.6667, 0.3752], ["C", 0.3333, 0.0, 0.3752], ["C", 0.1667, 0.1667, 0.3752], ["C", 0.3333, 0.5, 0.3752], ["C", 0.5, 0.8333, 0.3752], ["C", 0.5, 0.3333, 0.3752], ["C", 0.6667, 0.6667, 0.3752], ["C", 0.8333, 0.0, 0.3752], ["C", 0.6667, 0.1667, 0.3752], ["C", 0.8333, 0.5, 0.3752], ["C", 0.0, 0.8333, 0.3752], ["C", 0.0, 0.3333, 0.3752], ["H", 0.1667, 0.6667, 0.3512], ["H", 0.3333, 0.0, 0.3512], ["H", 0.1667, 0.1667, 0.3512], ["H", 0.3333, 0.5, 0.3512], ["H", 0.5, 0.8333, 0.3512], ["H", 0.5, 0.3333, 0.3512], ["H", 0.6667, 0.6667, 0.3512], ["H", 0.8333, 0.0, 0.3512], ["H", 0.6667, 0.1667, 0.3512], ["H", 0.8333, 0.5, 0.3512], ["H", 0.0, 0.8333, 0.3512], ["H", 0.0, 0.3333, 0.3512], ["Si", 0.0006, 0.5009, 0.0009], ["Si", 0.1707, 0.8319, 0.9982], ["Si", 0.0029, 0.001, 0.9998], ["Si", 0.1663, 0.3348, 0.9999], ["Si", 0.3325, 0.6641, 0.0011], ["Si", 0.3321, 0.167, 0.0], ["Si", 0.5007, 0.5025, 0.0002], ["Si", 0.6661, 0.8319, 1.0], ["Si", 0.5004, 0.9969, 0.9989], ["Si", 0.667, 0.3327, 0.0005], ["Si", 0.8324, 0.6687, 0.0006], ["Si", 0.8336, 0.1656, 0.9991], ["C", 0.1664, 0.666, 0.0145], ["C", 0.3349, 0.0001, 0.013], ["C", 0.1669, 0.1681, 0.0141], ["C", 0.3337, 0.4988, 0.0144], ["C", 0.4999, 0.833, 0.0141], ["C", 0.5011, 0.3343, 0.0138], ["C", 0.6665, 0.6671, 0.0147], ["C", 0.8344, 0.0002, 0.0133], ["C", 0.6664, 0.1651, 0.013], ["C", 0.8329, 0.5002, 0.0139], ["C", 0.003, 0.8335, 0.0131], ["C", 0.9986, 0.3327, 0.0138], ["Si", 0.1664, 0.6667, 0.0566], ["Si", 0.3335, 0.9996, 0.0559], ["Si", 0.1666, 0.167, 0.0564], ["Si", 0.3334, 0.4996, 0.0566], ["Si", 0.4999, 0.8334, 0.0564], ["Si", 0.5002, 0.3336, 0.0564], ["Si", 0.6664, 0.6667, 0.0567], ["Si", 0.8336, 0.0001, 0.0561], ["Si", 0.6663, 0.1659, 0.0562], ["Si", 0.8332, 0.5, 0.0566], ["Si", 0.001, 0.8334, 0.056], ["Si", 0.9997, 0.3329, 0.0564], ["C", 0.1667, 0.5, 0.0706], ["C", 0.3333, 0.8333, 0.0706], ["C", 0.1667, 1.0, 0.0706], ["C", 0.3333, 0.3333, 0.0706], ["C", 0.5, 0.6667, 0.0706], ["C", 0.5, 0.1667, 0.0706], ["C", 0.6667, 0.5, 0.0706], ["C", 0.8333, 0.8333, 0.0706], ["C", 0.6667, 1.0, 0.0706], ["C", 0.8333, 0.3333, 0.0706], ["C", 0.0, 0.6667, 0.0706], ["C", 0.0, 0.1667, 0.0706], ["Si", 0.1667, 0.5, 0.1131], ["Si", 0.3333, 0.8333, 0.1131], ["Si", 0.1667, 1.0, 0.1131], ["Si", 0.3333, 0.3333, 0.1131], ["Si", 0.5, 0.6667, 0.1131], ["Si", 0.5, 0.1667, 0.1131], ["Si", 0.6667, 0.5, 0.1131], ["Si", 0.8333, 0.8333, 0.1131], ["Si", 0.6667, 1.0, 0.1131], ["Si", 0.8333, 0.3333, 0.1131], ["Si", 0.0, 0.6667, 0.1131], ["Si", 0.0, 0.1667, 0.1131], ["C", 0.1667, 0.6667, 0.1273], ["C", 0.3333, 0.0, 0.1273], ["C", 0.1667, 0.1667, 0.1273], ["C", 0.3333, 0.5, 0.1273], ["C", 0.5, 0.8333, 0.1273], ["C", 0.5, 0.3333, 0.1273], ["C", 0.6667, 0.6667, 0.1273], ["C", 0.8333, 0.0, 0.1273], ["C", 0.6667, 0.1667, 0.1273], ["C", 0.8333, 0.5, 0.1273], ["C", 0.0, 0.8333, 0.1273], ["C", 0.0, 0.3333, 0.1273], ["Si", 0.1667, 0.6667, 0.1697], ["Si", 0.3333, 0.0, 0.1697], ["Si", 0.1667, 0.1667, 0.1697], ["Si", 0.3333, 0.5, 0.1697], ["Si", 0.5, 0.8333, 0.1697], ["Si", 0.5, 0.3333, 0.1697], ["Si", 0.6667, 0.6667, 0.1697], ["Si", 0.8333, 0.0, 0.1697], ["Si", 0.6667, 0.1667, 0.1697], ["Si", 0.8333, 0.5, 0.1697], ["Si", 0.0, 0.8333, 0.1697], ["Si", 0.0, 0.3333, 0.1697], ["C", 1.0, 0.5, 0.1837], ["C", 0.1667, 0.8333, 0.1837], ["C", 0.0, 0.0, 0.1837], ["C", 0.1667, 0.3333, 0.1837], ["C", 0.3333, 0.6667, 0.1837], ["C", 0.3333, 0.1667, 0.1837], ["C", 0.5, 0.5, 0.1837], ["C", 0.6667, 0.8333, 0.1837], ["C", 0.5, 1.0, 0.1837], ["C", 0.6667, 0.3333, 0.1837], ["C", 0.8333, 0.6667, 0.1837], ["C", 0.8333, 0.1667, 0.1837], ["Si", 1.0, 0.5, 0.2262], ["Si", 0.1667, 0.8333, 0.2262], ["Si", 0.0, 0.0, 0.2262], ["Si", 0.1667, 0.3333, 0.2262], ["Si", 0.3333, 0.6667, 0.2262], ["Si", 0.3333, 0.1667, 0.2262], ["Si", 0.5, 0.5, 0.2262], ["Si", 0.6667, 0.8333, 0.2262], ["Si", 0.5, 1.0, 0.2262], ["Si", 0.6667, 0.3333, 0.2262], ["Si", 0.8333, 0.6667, 0.2262], ["Si", 0.8333, 0.1667, 0.2262], ["C", 0.1667, 0.6667, 0.2404], ["C", 0.3333, 0.0, 0.2404], ["C", 0.1667, 0.1667, 0.2404], ["C", 0.3333, 0.5, 0.2404], ["C", 0.5, 0.8333, 0.2404], ["C", 0.5, 0.3333, 0.2404], ["C", 0.6667, 0.6667, 0.2404], ["C", 0.8333, 0.0, 0.2404], ["C", 0.6667, 0.1667, 0.2404], ["C", 0.8333, 0.5, 0.2404], ["C", 0.0, 0.8333, 0.2404], ["C", 0.0, 0.3333, 0.2404], ["H", 0.1667, 0.6667, 0.2645], ["H", 0.3333, 0.0, 0.2645], ["H", 0.1667, 0.1667, 0.2645], ["H", 0.3333, 0.5, 0.2645], ["H", 0.5, 0.8333, 0.2645], ["H", 0.5, 0.3333, 0.2645], ["H", 0.6667, 0.6667, 0.2645], ["H", 0.8333, 0.0, 0.2645], ["H", 0.6667, 0.1667, 0.2645], ["H", 0.8333, 0.5, 0.2645], ["H", 0.0, 0.8333, 0.2645], ["H", 0.0, 0.3333, 0.2645], ["Sn", 0.1544, 0.519, 0.8094], ["O", 0.8479, 0.6844, 0.6536], ["O", 0.5901, 0.6516, 0.8786], ["O", 0.1663, 0.8055, 0.6512], ["O", 0.7589, 0.9698, 0.8091], ["Sn", 0.1468, 0.4588, 0.6813], ["Sn", 0.6762, 0.1451, 0.9329], ["O", 0.8242, 0.6634, 0.9638], ["O", 0.5094, 0.1667, 0.917], ["O", 0.5171, 0.7969, 0.8329], ["O", 0.8648, 0.3557, 0.9155], ["O", 0.2421, 0.6546, 0.8452], ["Zr", 0.1652, 0.2515, 0.8642], ["O", 0.2118, 0.3642, 0.8184], ["O", 0.9984, 0.8964, 0.6882], ["O", 0.8204, 0.1549, 0.7601], ["Zr", 0.9629, 0.1559, 0.8058], ["O", 0.3575, 0.8466, 0.7533], ["O", 0.1256, 0.2098, 0.6992], ["O", 0.3537, 0.2265, 0.8507], ["O", 0.0913, 0.0878, 0.8287], ["O", 0.5313, 0.5468, 0.8173], ["O", 0.6664, 0.3294, 0.6531], ["O", 0.9924, 0.4996, 0.9633], ["O", 0.2901, 0.5341, 0.7735], ["Sn", 0.3638, 0.6721, 0.7386], ["O", 0.0898, 0.2045, 0.7695], ["O", 0.9685, 0.2241, 0.8521], ["O", 0.161, 0.3391, 0.9632], ["O", 0.5612, 0.782, 0.7633], ["O", 0.8365, 0.5132, 0.7007], ["Sn", 0.1932, 0.8808, 0.7465], ["Zr", 0.409, 0.672, 0.8721], ["Sn", 0.4859, 0.4678, 0.6984], ["O", 0.806, 0.9815, 0.7188], ["Sn", 0.3826, 0.41, 0.785], ["O", 0.9722, 0.3371, 0.7083], ["Zr", 0.5357, 0.4428, 0.868], ["O", 0.712, 0.1956, 0.8281], ["O", 0.1094, 0.6493, 0.7872], ["Sn", 0.5614, 0.9931, 0.8206], ["O", 0.4927, 0.9924, 0.6518], ["Sn", 0.9671, 0.7067, 0.8006], ["O", 0.9894, 0.7202, 0.7362], ["O", 0.3332, 0.1757, 0.9635], ["Sn", 0.3582, 0.0868, 0.8842], ["O", 0.6626, 0.8237, 0.9638], ["O", 0.3196, 0.4612, 0.8712], ["Sn", 0.2666, 0.0807, 0.8143], ["Sn", 0.3578, 0.832, 0.6773], ["Sn", 0.4876, 0.3307, 0.9397], ["O", 0.5075, 0.9886, 0.9606], ["Sn", 0.9855, 0.1737, 0.7308], ["O", 0.4843, 0.7698, 0.9134], ["Zr", 0.7582, 0.2922, 0.7822], ["O", 0.3248, 0.5059, 0.7095], ["O", 0.6992, 0.0971, 0.8909], ["O", 0.1454, 0.9066, 0.7899], ["O", 0.5302, 0.4889, 0.7508], ["Sn", 0.8122, 0.2856, 0.8674], ["O", 0.2799, 0.1226, 0.6517], ["Zr", 0.7685, 0.2949, 0.6867], ["O", 0.3253, 0.6575, 0.652], ["Zr", 0.089, 0.6826, 0.8715], ["O", 0.6659, 0.3297, 0.9621], ["Zr", 0.7896, 0.836, 0.6872], ["O", 0.83, 0.1898, 0.6542], ["O", 0.3262, 0.654, 0.9648], ["O", 0.825, 0.8744, 0.9108], ["O", 0.1887, 0.5924, 0.9099], ["O", 0.4027, 0.2382, 0.789], ["Zr", 0.0072, 0.701, 0.6859], ["O", 0.5665, 0.0732, 0.7801], ["O", 0.9762, 0.685, 0.9071], ["O", 0.1867, 0.8273, 0.9616], ["O", 0.8327, 0.1695, 0.9616], ["O", 0.014, 0.001, 0.9635], ["O", 0.3864, 0.008, 0.84], ["O", 0.1497, 0.0514, 0.8899], ["O", 0.5007, 0.5085, 0.6544], ["O", 0.6643, 0.3649, 0.8665], ["Zr", 0.6196, 0.9909, 0.7403], ["O", 0.1741, 0.3447, 0.6506], ["Sn", 0.3226, 0.7917, 0.9357], ["O", 0.186, 0.6484, 0.7026], ["O", 0.4409, 0.2716, 0.7022], ["Zr", 0.8484, 0.5394, 0.9334], ["O", 0.6535, 0.5099, 0.9162], ["O", 0.506, 0.5051, 0.9628], ["O", 0.3863, 0.3042, 0.9013], ["O", 0.8069, 0.5042, 0.7884], ["O", 0.684, 0.8459, 0.6521], ["Sn", 0.2372, 0.1058, 0.6956], ["Sn", 0.0709, 0.4038, 0.933], ["O", 0.4969, 0.8164, 0.7068], ["O", 0.0044, 0.5029, 0.6545], ["O", 0.9614, 0.3506, 0.799], ["Sn", 0.6483, 0.7536, 0.8005], ["O", 0.0084, 0.7619, 0.8428], ["O", 0.0606, 0.2356, 0.9083], ["O", 0.6804, 0.6449, 0.7083], ["O", 0.6297, 0.1158, 0.7083], ["O", 0.9692, 0.4824, 0.8575], ["O", 0.7119, 0.3445, 0.7429], ["Sn", 0.0121, 0.0349, 0.9217], ["O", 0.2578, 0.9181, 0.7012], ["Zr", 0.7598, 0.5492, 0.7432], ["Zr", 0.6459, 0.7152, 0.9263], ["O", 0.1965, 0.0614, 0.7391], ["O", 0.2941, 0.8746, 0.8959], ["O", 0.8162, 0.7469, 0.7821]]}, "definitions": "The barrier for holes is the channel's valence edge less the insulator's, and that for electrons is the insulator's conduction edge less the channel's. By our own rule, the glass's valence edge passes over one filled level for every 20 anions, which in oxides usually puts it 0.2 to 0.7 eV under the highest, and with nitrogen can put it further. Its conduction edge passes over up to as many empty levels that are spread over fewer than ten atoms.", "run_times": ["r²SCAN and HSE06 on the channel's crystal (8 atoms): 8 s on 16 vCPUs (Intel Xeon).", "melt, quench and vibrations of the glass with PET-MAD, 6 runs (105 atoms): 2,007 to 2,516 s each on 4 vCPUs (AMD EPYC).", "r²SCAN relaxation of the glass in the DFT code, 6 runs (105 atoms): 172 to 466 s each on 16 vCPUs (AMD EPYC, Intel Xeon).", "levels of the glass in the DFT code, once with HSE06 and twice with dielectric-dependent PBE0, 6 runs (105 atoms): 337 to 797 s each on 16 vCPUs (AMD EPYC, Intel Xeon).", "melt and quench of the insulator on the channel with PET-MAD, 10 runs (279 atoms): 1,041 to 1,678 s each on 16 vCPUs (AMD EPYC).", "r²SCAN relaxation of the stack in the DFT code, 10 runs (375 atoms): 223 to 740 s each on 16 vCPUs (Intel Xeon)."]}